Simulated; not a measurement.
{"formula": "SnAs", "space_group": "I4mm", "property": "relaxed structure and formation energy", "method": {"name": "r²SCAN+rVV10", "program": "dft"}, "notes": ["A learned potential took the relaxation's first steps, and DFT finished it. No distortion of lower symmetry was looked for, except any that an order of spins or orbitals brings, so the crystal may be unstable against one.", "The values with spin–orbit coupling rest on a further run, with no atom moved. All the others leave it out.", "The hull is built from a list of measured and predicted phases of these elements, in the same method. Most of those were relaxed by a learned potential and then loosely by DFT, which in a few left the potential's cell as it was.", "The states at the Fermi level are averaged over about 0.1 eV."], "structure": {"cell": {"a": 3.956, "c": 6.274}, "sites": [["Sn", "2a", 0, 0, 0], ["As", "2a", 0, 0, 0.4295]], "relaxed_in": "r²SCAN+rVV10", "before_relaxation": {"source": "a calculated one from the Alexandria database", "space_group": "I4mm", "cell": {"a": 4.001, "c": 6.415}, "sites": [["Sn", "2a", 0, 0, 0], ["As", "2a", 0, 0, 0.4263]]}}, "values": {"formation_energy_eV_per_atom": -0.094, "energy_above_hull_meV_per_atom": 0, "cohesive_energy_eV_per_atom": 3.36, "band_gap_eV": 0.0, "states_at_fermi_level_per_eV_per_atom": 0.25, "unenhanced_sommerfeld_coefficient_mJ_per_K2_per_mol_of_atoms": 0.6, "density_g_per_cm3": 6.55, "volume_Å3_per_atom": 24.55, "magnetic_order": "none", "formation_energy_with_spin_orbit_eV_per_atom": -0.09, "band_gap_with_spin_orbit_eV": 0.0, "states_at_fermi_level_with_spin_orbit_per_eV_per_atom": 0.26, "dimensions_of_bonding": 3, "is_polar": true, "nearest_neighbours_Å": {"Sn–As": 2.69}, "neighbours": {"Sn": "5 As (1 at 2.69 and 4 at 2.83 Å) [SnAs₅ square pyramid]", "As": "5 Sn (1 at 2.69 and 4 at 2.83 Å)"}, "shortest_distances_of_other_pairs_Å": {"Sn–Sn": 3.96}, "lowest_mixture_of_other_formulas": [{"formula": "Sn4As3", "space_group": "R-3m", "share_of_atoms": 0.778, "formation_energy_eV_per_atom": -0.087, "structure_is_from": "the Materials Project"}, {"formula": "SnAs3", "space_group": "R-3m", "share_of_atoms": 0.222, "formation_energy_eV_per_atom": -0.059, "structure_is_by_analogy": true}], "energy_above_that_mixture_meV_per_atom": -13}, "measured": ["Measured on SnAs (Fm-3m): Sommerfeld coefficient 1.33 mJ/(K² mol of atoms) (from 0.4 to 6 K, by thermal relaxation calorimetry, on a crystal)."], "notes_on_the_results": {"notes": ["Through its 5 As, Sn shares edges with 4 Sn, and corners with 12 Sn (Sn–As–Sn 99 to 162°).", "The formation energy is relative to grey Sn and grey As.", "Another structure of this formula, one from the Materials Project in space group Fm-3m, lies 5 meV per atom above the crystal, which counts as a tie, and its volume is about 4% smaller.", "The relaxed crystal is itself among the listed phases, one built by analogy with a form of SnP.", "No moments survive from a start with parallel spins."], "on_the_method": {"known_error": "On compounds with a large volume per atom in our tests, it missed measured formation enthalpies by 0.06 eV per atom and volumes by 1.7% on average. Its competing phases and elements may have used any of our builds. Put on one zero, their energies agreed within 0.13 meV per atom in nine of ten, but about one magnetic run in fifty ended in another state."}}, "run_times": {"relaxation_and_ground_state": ["The learned potential PET-MAD, first guess at the structure, which DFT may not use (2 atoms): 13 s on 4 vCPUs (Intel Xeon).", "r²SCAN+rVV10 single point, 3 runs (2 atoms): from 4 s (200 k-points, spin-polarised) to 9 s (1,152 k-points, spin-polarised, light settings) on 4 vCPUs (AMD EPYC), summing to 19 s.", "r²SCAN+rVV10 relaxation (2 atoms, 2,000 k-points, 6 steps): 13 s on 4 vCPUs (AMD EPYC).", "r²SCAN+rVV10 relaxation (2 atoms, 17×17×17 k-mesh, 6 steps): 13 s on 16 vCPUs (AMD EPYC).", "r²SCAN+rVV10 single point with band energies (2 atoms, 10×10×10 k-mesh, bands at 424 k-points): 10 s on 4 vCPUs (AMD EPYC).", "r²SCAN+rVV10 single point with density of states (2 atoms, 15×15×15 k-mesh): 16 s on 4 vCPUs (AMD EPYC).", "r²SCAN+rVV10+SOC single point with density of states (2 atoms, 15×15×15 k-mesh): 12 s on 16 vCPUs (AMD EPYC).", "Together these used 11 vCPU-minutes."]}}